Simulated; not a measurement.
{"formula": "La2ZnIrO6", "space_group": "R-3", "property": "relaxed structure and formation energy", "method": {"name": "r²SCAN", "program": "Our DFT code, and our DFT code for spin–orbit coupling, in r²SCAN's locally collinear form", "known_error": "On oxides and halides in our tests, it missed measured formation enthalpies by 0.07 eV per atom and volumes by 1% on average. Its competing phases and elements may have used any of our builds. Put on one zero, their energies agreed within 0.13 meV per atom in nine of ten, but about one magnetic run in fifty ended in another state."}, "notes": ["A learned potential took the relaxation's first steps, and DFT finished it. No distortion of lower symmetry was looked for, except any that an order of spins or orbitals brings, so the crystal may be unstable against one.", "The values with spin–orbit coupling rest on a further run, with no atom moved and the spins started along c. All the others leave it out. In our tests on six compounds, our DFT code and VASP differed by 0.01 eV per atom on average in the coupling's effect on the formation energy.", "The hull is built from a list of measured and predicted phases of these elements, in the same method. Most of those were relaxed by a learned potential and then loosely by DFT, which in a few left the potential's cell as it was.", "In our tests the cohesive energies of 22 transition metals missed by 0.4 eV per atom on average, and a compound carries its elements' errors in proportion.", "Through its 9 O, La shares faces with 1 Zn and 1 Ir, edges with 6 La, 3 Zn and 3 Ir, and corners with 6 La. Through its 6 O, Zn shares faces with 2 La, edges with 6 La, and corners with 6 Ir. Through its 6 O, Ir shares faces with 2 La, edges with 6 La, and corners with 6 Zn.", "The formation energy is relative to double hcp La, hcp Zn, fcc Ir and O₂ molecules.", "Its two gaps alone don't show whether spin–orbit coupling has inverted the bands.", "The magnetic orders were compared without spin–orbit coupling, which is strong on Ir, and can change which is lowest.", "r²SCAN can choose the wrong magnetic order, or give one to a crystal that really has none."], "caution": "Some of these results are doubtful; see the notes after them.", "structure": {"cell": {"a": 5.717, "c": 13.228}, "sites": [["La", "6c", 0, 0, 0.2511], ["Zn", "3a", 0, 0, 0], ["Ir", "3b", 0, 0, 0.5], ["O", "18f", 0.0047, 0.4197, 0.2487]], "relaxed_in": "r²SCAN", "before_relaxation": {"source": "a calculated one from the Alexandria database", "space_group": "R-3", "cell": {"a": 5.778, "c": 13.313}, "sites": [["La", "6c", 0, 0, 0.2527], ["Zn", "3a", 0, 0, 0], ["Ir", "3b", 0, 0, 0.5], ["O", "18f", 0.0076, 0.4145, 0.2496]]}}, "values": {"formation_energy_eV_per_atom": -2.466, "energy_above_hull_meV_per_atom": 25, "cohesive_energy_eV_per_atom": 5.82, "band_gap_eV": 0.08, "gap_is_direct": false, "least_direct_gap_eV": 0.16, "density_g_per_cm3": 8.4, "volume_Å3_per_atom": 12.48, "magnetic_order": "ferromagnetic", "kind_of_order_is_decided_in_this_method": false, "net_moment_μB_per_formula_unit": 1.0, "formation_energy_with_spin_orbit_eV_per_atom": -2.485, "band_gap_with_spin_orbit_eV": 0.31, "dimensions_of_bonding": 3, "is_polar": false, "nearest_neighbours_Å": {"Ir–O": 2.01, "Zn–O": 2.07, "La–O": 2.39}, "neighbours": {"La": "9 O (3 at 2.39, 3 at 2.78 and 3 at 2.81 Å) [3 more O at 3.33 Å]", "Zn": "6 O at 2.07 Å [ZnO₆ octahedron, angles 87 to 93°]", "Ir": "6 O at 2.01 Å [IrO₆ octahedron, angles 86 to 94°]", "O": "1 Ir at 2.01 Å, 1 Zn at 2.07 Å (Ir–O–Zn 153°) and 3 La (1 at 2.39, 1 at 2.78 and 1 at 2.81 Å)"}, "shortest_distances_of_other_pairs_Å": {"La–Ir": 3.29, "La–Zn": 3.32, "La–La": 3.95, "Zn–Ir": 3.97}, "lowest_mixture_of_other_formulas": [{"formula": "La5Ir2O12", "space_group": "C2/m", "share_of_atoms": 0.7, "formation_energy_eV_per_atom": -2.809, "structure_is_from": "Alexandria"}, {"formula": "ZnO", "space_group": "P6_3mc", "share_of_atoms": 0.2, "formation_energy_eV_per_atom": -1.636, "structure_is_from": "the Materials Project"}, {"formula": "La3Ir3O11", "space_group": "Pn-3", "share_of_atoms": 0.089, "formation_energy_eV_per_atom": -2.205, "structure_is_from": "the Materials Project"}, {"formula": "Ir", "share_of_atoms": 0.011}], "energy_above_that_mixture_meV_per_atom": 25}, "notes_on_the_results": {"notes": ["Another structure of this formula, one from the Materials Project in space group P2_1/c, lies 13 meV per atom below the crystal. That structure has a formation energy of −2.479 eV per atom and 12.6 Å³ per atom, and is listed with 20 atoms in its primitive cell. On its own mesh of k-points, that structure's gap is 0.2 eV in r²SCAN (a full calculation may find another magnetic order, and a gap that differs by about 1 eV). The Materials Project or the COD lists a sample in that space group.", "The magnetic order is undecided, since the lowest states are too close to rank with confidence.", "A distortion to a lower symmetry strains the crystal by up to 0.9% and shifts atoms by up to 0.04 Å, which is averaged out in the structure that is given. Before that averaging, Ir has 6 O (2 at 1.99, 2 at 2.00 and 2 at 2.05 Å).", "The band gap is indirect, from a point near k = (0.31, 0.44, 0.19) to a point near k = (0.36, 0.12, 0.64). Both edges of the gap belong to the minority spin. The least direct gap within one spin lies at a point near k = (0.31, 0.17, 0.47). Here k is in the reciprocal axes of the conventional cell.", "Without a U, the gap in r²SCAN of a compound with moments on an open d shell can be several times too narrow.", "Spin–orbit coupling takes its largest spin moment from 0.47 to 0.08 μB.", "The two runs' gaps are 0.31 eV with the coupling and 0.09 eV without it. The gap with the coupling is given as it stands, so its difference from the ground state's own gap includes the change of PAW data. The spins' common axis was held where it started, and another may be lower in energy.", "With spin–orbit coupling, Ir's spin density can point many ways within each atom, and r²SCAN has no unique form for that. The run with it takes the locally collinear form, which follows the spin's direction at each point. The gap and Ir's spin can depend strongly on that choice, and on the code. The projected form, which is our DFT code's default and takes only the spin along one axis, tends to give narrower gaps, and the multicollinear form wider ones. None is known to be the most accurate. We haven't tested this form's energies or densities of states against another code."]}, "run_times": {"relaxation_and_ground_state": ["The learned potential PET-MAD, first guess at the structure, which DFT may not use (10 atoms): 12 s on 4 vCPUs (AMD EPYC).", "Our DFT code, r²SCAN single point, 5 runs (10 atoms): from 6 s (4×4×4 k-mesh, spin-polarised) to 14 s (320 k-points, spin-polarised, light settings) on 4 vCPUs (AMD EPYC), summing to 46 s.", "Our DFT code, r²SCAN single point, 24 runs (spin-polarised): from 7 s (10 atoms, 400 k-points, light settings) to 59 s (40 atoms, 128 k-points) on 16 vCPUs (AMD EPYC), summing to 8.1 min.", "Our DFT code, r²SCAN relaxation, 6 runs (spin-polarised): from 13 s (10 atoms, 7×7×7 k-mesh, 5 steps) to 1.8 min (40 atoms, 84 k-points, 9 steps) on 16 vCPUs (AMD EPYC), summing to 5.0 min.", "Our DFT code, r²SCAN single point with band energies, 3 runs (10 atoms, 9×9×9 k-mesh, spin-polarised): from 28 s (bands at 15 k-points) to 45 s (bands at 872 k-points) on 16 vCPUs (AMD EPYC), summing to 1.8 min.", "Our DFT code, r²SCAN single point with band energies (10 atoms, 6×6×6 k-mesh, bands at 19 k-points, spin-polarised): 2.7 min on 4 vCPUs (Intel Xeon).", "Our DFT code, r²SCAN+SOC single point with band energies (10 atoms, 6×6×6 k-mesh, bands at 19 k-points, with a search for the band edges over many further k-points): 11 min on 4 vCPUs (Intel Xeon).", "Together these used 4.9 vCPU-hours."]}}